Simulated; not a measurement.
{"formula": "GePO3F", "space_group": "P2_1/c", "property": "lattice thermal conductivity", "of": {"temperature_K": 300}, "method": {"name": "the phonons' Boltzmann equation with three-phonon, four-phonon and isotope scattering, and wave-like tunnelling between branches, on forces from r²SCAN+rVV10", "program": "The DFT code, phono3py 4.13 and FourPhonon 1.3, with our own scripts for the force constants", "known_error": "In our test of r²SCAN+rVV10 near 300 K on 14 crystals of layers or chains, and none of molecules, it was typically a factor of 1.4 from the measured value, and mostly too high."}, "notes": ["The crystal is taken as perfectly ordered, and any mixing of its elements on one kind of site, as in a solid solution, would usually lower the conductivity, and greatly if their masses differ widely.", "The conductivity is a mean over directions, for the perfect lattice as it is at 0 K, whether or not that survives to this temperature.", "The force constants were fitted to the forces in 70 randomly displaced supercells, with Born charges found by perturbation theory with r²SCAN.", "Across weak bonds the value is the least sure: in three layered crystals, other random supercells moved it by 11 to 24%, and the ratio of the best direction to the worst by up to 37%.", "The strongest bonds set the cubic forces' share, which says little of a loosely held atom.", "The carriers' medians are weighted by the heat that each mode carries, and that of the free path needn't be the product of the other two. These medians follow whichever modes still carry the heat, so more scattering can raise them.", "The carriers' speed along a direction is only its part that way, and the figures that name no direction are of the mean.", "Branches are counted from the lowest at each wavevector.", "The phonons' mesh has 231 wavevectors, and a listed mode's share of the heat is that of all its equivalent wavevectors together. The modes nearest Γ also stand for the longer waves that the mesh misses, so their shares, and those of the lowest frequencies, depend on the mesh. The four-phonon rates are sampled at random, so the lifetime and share of a mode that is scattered mostly that way can be far off.", "Tunnelling between branches is in the conductivity, and is left out of the shares of the heat and of the medians.", "An element's sites are numbered in the order in which the structure lists them.", "Wavevectors q are in the reciprocal axes of the conventional cell.", "The remaining notes are on the crystal's structure and ground state.", "The gap in r²SCAN+rVV10 is typically 20 to 30% too narrow, by our tests."], "values": {"conductivity_W_per_m_K": 1.7, "conductivity_by_axis_W_per_m_K": {"a": 2.6, "b": 1.0, "c": 1.3}, "principal_conductivities_W_per_m_K": [1.0, 1.1, 3.1], "isotopically_pure_conductivity_W_per_m_K": 1.7, "conductivity_in_100_nm_grains_W_per_m_K": 1.5, "conductivity_by_axis_within_one_100_nm_grain_W_per_m_K": {"a": 2.1, "b": 0.86, "c": 1.1}, "frequency_below_which_heat_is_carried_in_100_nm_grains_cm-1": {"50%": 59, "90%": 274}, "percent_of_heat_by_the_lowest_three_branches_in_100_nm_grains": 40, "lattice_thermal_diffusivity_mm2_per_s": 0.86, "isochoric_heat_capacity_MJ_per_m3_K": 2.02, "heat_carriers": {"median_free_path_nm": 10, "median_speed_km_per_s": 2.1, "median_lifetime_ps": 5.0, "percent_of_heat_capacity_that_carries_half_the_heat": 1.2}, "heat_carriers_along_the_best_direction": {"median_speed_km_per_s": 2.2, "median_lifetime_ps": 4.4, "percent_of_heat_capacity_that_carries_half_the_heat": 0.82}, "heat_carriers_along_the_worst_direction": {"median_speed_km_per_s": 1.5, "median_lifetime_ps": 7.5, "percent_of_heat_capacity_that_carries_half_the_heat": 0.26}, "frequency_below_which_heat_is_carried_cm-1": {"50%": 50, "90%": 248}, "percent_of_heat_by_frequency_cm-1": {"0 to 50": 50, "50 to 100": 30, "100 to 150": 4, "150 to 200": 4, "200 to 250": 3, "250 to 300": 3, "300 to 350": 1, "350 to 400": 2, "over 400": 4}, "percent_of_heat_by_branch": {"1": 15, "2": 12, "3": 20, "4": 7, "5": 12, "6": 5, "7 to 72": 29}, "modes_that_carry_the_most_heat": [{"branch": 3, "at": "q = (1/11, 0, 0)", "equivalent_wavevectors": 2, "frequency_cm-1": 38, "speed_km_per_s": 5.3, "lifetime_ps": 21, "percent_of_heat": 6.3}, {"branch": 3, "at": "q = (0, 0, 1/7)", "equivalent_wavevectors": 2, "frequency_cm-1": 30, "speed_km_per_s": 4.6, "lifetime_ps": 18, "percent_of_heat": 4.8}, {"branch": 5, "at": "q = (1/11, 1/3, 0)", "equivalent_wavevectors": 4, "frequency_cm-1": 47, "speed_km_per_s": 3.9, "lifetime_ps": 7.8, "percent_of_heat": 2.8}, {"branch": 3, "at": "q = (1/11, 0, −1/7)", "equivalent_wavevectors": 2, "frequency_cm-1": 31, "speed_km_per_s": 3.7, "lifetime_ps": 16, "percent_of_heat": 2.5}, {"branch": 5, "at": "q = (1/11, 1/3, 1/7)", "equivalent_wavevectors": 4, "frequency_cm-1": 67, "speed_km_per_s": 4.5, "lifetime_ps": 5.9, "percent_of_heat": 2.3}, {"branch": 1, "at": "q = (1/11, 0, 0)", "equivalent_wavevectors": 2, "frequency_cm-1": 16, "speed_km_per_s": 2.4, "lifetime_ps": 32, "percent_of_heat": 1.9}, {"branch": 1, "at": "q = (0, 0, 1/7)", "equivalent_wavevectors": 2, "frequency_cm-1": 17, "speed_km_per_s": 2.2, "lifetime_ps": 28, "percent_of_heat": 1.8}, {"branch": 3, "at": "q = (0, 1/3, 0)", "equivalent_wavevectors": 2, "frequency_cm-1": 29, "speed_km_per_s": 3.0, "lifetime_ps": 11, "percent_of_heat": 1.6}], "heat_capacity_weighted_anharmonic_linewidth_percent_of_frequency": 3.3, "cubic_forces_at_classical_thermal_displacements_percent_of_harmonic": 14, "four_phonon_percent_of_heat_carrying_phonons_scattering": 26, "tunnelling_percent_of_conductivity": 13}, "structure": {"cell": {"a": 4.5, "b": 12.411, "c": 6.158, "beta": 100.85}, "sites": [["Ge", "4e", -0.0003, 0.133, 0.2981], ["P", "4e", 0.4044, 0.6485, 0.8403], ["O", "4e", 0.2135, 0.7317, 0.6985], ["O", "4e", 0.2344, 0.5812, 0.9838], ["O", "4e", 0.2976, 0.1944, 0.5375], ["F", "4e", 0.4883, 0.5675, 0.6695]], "relaxed_in": "r²SCAN+rVV10", "starting_structure": "a guess, made by putting other elements into another crystal's structure, and relaxing or resizing it with learned potentials"}, "ground_state": {"method": "r²SCAN+rVV10", "program": "dft", "energy_above_hull_meV_per_atom": 0, "magnetic_order": "none"}, "notes_on_the_results": {"notes": ["The direction of the lowest principal value lies along b.", "The conductivity would be 39% higher without four-phonon scattering, and unchanged in the relaxation-time approximation.", "Our own correction for the longest sound waves, which phono3py's mesh samples poorly, gives 13% of the conductivity.", "The grains' walls are taken to scatter every phonon. The conductivity in grains includes 0.23 W/(m K) of tunnelling, which was calculated again with the walls' scattering added to the modes' widths. The values by axis within one grain include tunnelling.", "Tunnelling isn't calculated again for the mean values without four-phonon scattering and with one isotope of each element, but is held at 0.23 W/(m K).", "By the fitted force constants, the lowest optical mode at Γ is 42 cm⁻¹, with 46% of its kinetic energy on Ge, 31% on O (16% on O1 and 12% on O3) and 16% on P; and the lowest mode of the waves that double the cell, at q = (0, 1/2, 0), is 32 cm⁻¹, moving the atoms mostly along a, with 45% of its kinetic energy on Ge, 26% on O (10% on O1), 17% on P and 11% on F. Under 40 cm⁻¹ the fit can be off by tens of cm⁻¹, and can hide a weak instability. A mode can be low because its atoms are heavy, so these shares needn't show which atom is held most loosely.", "A separate calculation of its harmonic spectrum, by frozen waves, found no imaginary mode at its own wavevectors."]}, "run_times": {"this_property": ["Drawing of randomly displaced supercells: 2 s on 4 vCPUs (AMD EPYC).", "r²SCAN+rVV10 single point, 68 runs: from 5 s (72 atoms, 3 k-points) to 26 s (72 atoms, 12 k-points) on 16 vCPUs, summing to 14 min.", "r²SCAN+rVV10 single point, 6 runs (72 atoms, 2 k-points): 12 to 18 s each on 4 vCPUs (AMD EPYC), summing to 98 s.", "r²SCAN DFPT permittivity and Born charges with their ground state (24 atoms, 30 k-points, further k-points of its own for the field's response): 19 s on 16 vCPUs (AMD EPYC).", "phono3py and FourPhonon, phonon Boltzmann transport with three-phonon scattering and randomly sampled four-phonon processes, after a fit of force constants to given forces (24 atoms, 231 three-phonon q-points): 7.7 min on 16 vCPUs (AMD EPYC).", "Together these used 5.9 vCPU-hours."]}}